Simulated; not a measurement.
{"formula": "HfPtGe", "space_group": "F-43m", "property": "band gap", "method": {"name": "HSE06, without phonons or spin–orbit coupling, but for the values that name the coupling", "program": "dft", "known_error": "In our tests on nine compounds of Pd, Pt or Ir without moments, none an oxide, fluoride or chloride, HSE06 missed the measured gap by 0.3 eV on average, either way."}, "notes": ["The change that spin–orbit coupling makes to the gap is from HSE06 made self-consistent with it."], "values": {"band_gap_eV": 1.5, "gap_type": "indirect", "valence_top_at": "Γ", "conduction_bottom_at": "X", "least_direct_gap_eV": 1.98, "least_direct_gap_at": "Γ", "band_gap_with_spin_orbit_eV": 1.38, "least_direct_gap_with_spin_orbit_eV": 1.82}, "structure": {"cell": {"a": 6.137}, "sites": [["Hf", "4a", 0, 0, 0], ["Pt", "4c", 0.25, 0.25, 0.25], ["Ge", "4b", 0.5, 0.5, 0.5]], "relaxed_in": "r²SCAN", "starting_structure": "a calculated one from the Alexandria database"}, "ground_state": {"method": "r²SCAN", "program": "dft", "energy_above_hull_meV_per_atom": 0, "band_gap_eV": 1.29, "band_gap_with_spin_orbit_eV": 1.16, "magnetic_order": "none"}, "run_times": {"this_property": ["HSE06 single point (3 atoms, 6×6×6 k-mesh): 10 s on 16 vCPUs (AMD EPYC).", "HSE06 single point with band energies (3 atoms, 4×4×4 k-mesh, bands at 2 k-points): 9 s on 16 vCPUs (AMD EPYC).", "HSE06+SOC single point with band energies (3 atoms, 4×4×4 k-mesh, bands at 2 k-points): 38 s on 16 vCPUs (AMD EPYC).", "Together these used 15 vCPU-minutes."]}}